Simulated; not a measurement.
{"material": "amorphous Ti₃₀Sc₂₅Ta₂₃Al₂₂ oxide", "family": "amorphous high-κ oxides", "design": {"base": "Ti", "second": "Sc", "second_percent": 25, "third": "Ta", "third_percent": 23, "fourth": "Al", "fourth_percent": 22, "nitrogen": 0}, "nominal_atomic_percent": {"Al": 7.64, "O": 65.28, "Sc": 8.68, "Ta": 7.99, "Ti": 10.42}, "method": "One cell of this glass, which learned potentials quenched from the melt and DFT then relaxed. One cell's values scatter about the glass's. Springs kept the hot anions from pairing. So fast a quench leaves more disorder than a real glass has, and the composition may really crystallise or unmix. VASP then calculated the cells in r²SCAN+rVV10 at one k-point, without spin. A cell counts as relaxed if no force is over 0.15 eV/Å. A learned potential proposes how the ions follow a strain or a field, and directions in which it slides are pinned. That can leave one cell's modulus a fifth too high. The moduli are Voigt's averages, an upper bound. Neighbours are counted within 1.32 times the cation's usual distance to its three nearest anions, and their means are over the cations. The mean bond length averages each kind of bond's median. The formation energy is from the elements' crystals and molecules, whose runs had their own cutoff and k-meshes, with no correction. The electrons' responses are plain r²SCAN's. The spectrum is of independent electrons on a finer mesh, with the empty bands raised by HSE06's shift. Tauc's line is fitted where α is 30,000 to 200,000 per cm, and no gap is given where it ends well below the cells' lowest transitions. The index is at 633 nm, from ε∞ in a finite field, with that spectrum's dispersion.", "check_against_measurements": {"summary": "Against measurements on dense films and bulk glasses of oxides and oxynitrides, this method's mean error, and its root-mean-square error in a change, were: density 1% low and 5% (45 cases); Young's modulus 18% low and 21% (29 cases); index 1% high and 3% (34 cases); dielectric constant κ 3% low and 37% (76 cases); Tauc gap 13% low and 23% (31 cases, and 1 with no value). Over amorphous materials of all sorts, they were 1% high and 2% for 50 bond lengths, and 1% high and 13% for 53 coordination numbers. No formation energy or thermal conductivity was compared.", "properties": {"density": {"bar": "met", "least_change_taken_as_resolved": "12%"}, "Young's modulus": {"bar": "missed, with an error in a change of 21% (23% among films), against a bar of 11% and 64% for predicting no change", "least_change_taken_as_resolved": "26%"}, "refractive index": {"bar": "missed, with an error in a change of 4.1% among films, against a bar of 3.5% and 19% for predicting no change", "least_change_taken_as_resolved": "7%"}, "dielectric constant κ": {"bar": "missed, with an error in a change of 37% (45% among films), against a bar of 15% and 90% for predicting no change", "least_change_taken_as_resolved": "57%"}, "Tauc gap": {"bar": "missed, with an error in a change of 23%, against a bar of 9% and 39% for predicting no change", "least_change_taken_as_resolved": "26%"}, "mean bond length": {"bar": "missed, with an error in a change of 2.7% among films, against a bar of 2% and 22% for predicting no change", "least_change_taken_as_resolved": "4%"}, "mean coordination number": {"bar": "missed, with an error in a change of 13% (15% among films), against a bar of 10% and 69% for predicting no change", "least_change_taken_as_resolved": "17%"}}}, "atoms_in_the_cell": {"Al": 7, "O": 64, "Sc": 9, "Ta": 8, "Ti": 10}, "density_g_per_cm3": 5.309, "youngs_modulus_gpa": 128.949, "mean_coordination": 5.735, "mean_bond_length_angstrom": 1.988, "formation_energy_ev_per_atom": -3.346, "static_dielectric_constant": 23.304, "refractive_index": 2.169, "tauc_gap_ev": 4.397, "bulk_modulus_gpa": 118.99, "shear_modulus_gpa": 48.867, "electronic_dielectric_constant": 4.507, "hse06_gap_between_levels_at_gamma_ev": 3.94, "failures": [], "structure_from_the_learned_potential": {"cubic_cell_side_angstrom": 10.375, "positions_angstrom": {"Al": [[9.617, 5.192, 2.742], [6.536, 0.012, 9.444], [9.045, 6.521, 0.133], [2.033, 2.698, 7.441], [3.584, 7.166, 8.797], [9.896, 9.727, 3.419], [3.854, 1.879, 9.296]], "O": [[8.372, 8.777, 3.778], [0.813, 9.109, 6.56], [4.856, 6.584, 7.553], [8.124, 5.595, 3.617], [2.224, 8.062, 0.74], [5.021, 3.934, 7.683], [5.712, 0.794, 5.934], [3.099, 10.003, 2.321], [3.626, 9.003, 8.745], [4.361, 3.139, 0.327], [3.144, 5.547, 9.5], [0.96, 3.23, 4.483], [9.554, 0.226, 5.076], [7.095, 6.001, 6.488], [9.551, 3.413, 2.521], [2.582, 6.218, 5.725], [0.743, 8.457, 3.928], [8.677, 0.678, 2.614], [8.599, 8.431, 7.103], [5.242, 7.879, 2.63], [9.665, 8.036, 9.85], [0.271, 6.717, 6.286], [5.747, 10.23, 0.705], [7.609, 3.859, 7.499], [6.143, 0.14, 3.468], [2.909, 7.535, 3.52], [10.205, 6.468, 1.569], [7.43, 2.432, 0.678], [0.806, 0.833, 3.265], [7.623, 7.268, 1.226], [2.402, 2.722, 2.049], [0.149, 9.177, 1.711], [5.558, 5.315, 1.798], [6.291, 4.743, 9.918], [4.734, 7.428, 10.311], [9.442, 3.012, 9.099], [9.551, 5.952, 8.705], [2.443, 3.002, 9.176], [3.057, 0.746, 0.072], [0.721, 4.212, 0.402], [7.061, 6.858, 9.005], [0.972, 4.283, 7.464], [9.485, 4.324, 5.829], [3.665, 4.425, 3.791], [3.815, 1.499, 4.249], [1.793, 7.333, 8.375], [5.616, 1.419, 8.885], [8.576, 4.864, 0.683], [8.058, 0.003, 0.012], [0.268, 1.197, 0.543], [5.675, 3.525, 5.354], [3.316, 9.091, 5.576], [5.926, 2.425, 2.539], [0.041, 9.892, 8.665], [5.36, 6.097, 4.5], [2.756, 3.62, 5.983], [3.313, 1.382, 7.608], [6.311, 8.51, 5.472], [8.133, 0.826, 7.206], [2.669, 5.692, 1.777], [0.601, 1.74, 6.932], [0.64, 5.704, 3.78], [7.681, 2.243, 4.753], [6.121, 9.307, 8.142]], "Sc": [[6.537, 2.174, 7.215], [4.181, 10.054, 7.178], [4.278, 9.391, 3.787], [4.284, 5.059, 5.997], [9.67, 2.129, 4.078], [3.844, 9.26, 0.417], [7.13, 7.364, 3.431], [7.536, 10.201, 5.167], [7.584, 4.46, 5.206]], "Ta": [[7.013, 0.869, 1.818], [4.227, 6.183, 3.002], [6.86, 7.804, 7.16], [2.566, 4.302, 0.288], [1.334, 7.48, 2.207], [1.825, 0.98, 1.653], [1.035, 4.984, 5.565], [0.093, 7.796, 7.991]], "Ti": [[5.946, 3.628, 0.996], [6.279, 5.098, 8.1], [9.819, 9.876, 0.034], [9.538, 4.305, 7.861], [6.233, 6.565, 0.311], [9.45, 3.306, 0.538], [9.945, 0.348, 6.965], [5.648, 1.976, 4.421], [2.711, 2.932, 4.035], [1.742, 7.997, 5.429]]}}, "structure_relaxed_by_dft": {"cubic_cell_side_angstrom": 10.349, "positions_angstrom": {"Al": [[9.549, 5.164, 2.635], [6.528, 0.004, 9.404], [9.021, 6.494, 0.13], [2.024, 2.716, 7.42], [3.555, 7.164, 8.771], [9.882, 9.724, 3.411], [3.838, 1.888, 9.279]], "O": [[8.366, 8.754, 3.759], [0.77, 9.082, 6.527], [4.844, 6.6, 7.525], [8.093, 5.572, 3.587], [2.232, 8.05, 0.715], [5.002, 3.934, 7.694], [5.698, 0.774, 5.924], [3.095, 9.966, 2.329], [3.6, 8.999, 8.724], [4.367, 3.137, 0.321], [3.14, 5.552, 9.488], [0.976, 3.216, 4.477], [9.523, 0.222, 5.074], [7.062, 5.967, 6.458], [9.538, 3.359, 2.541], [2.565, 6.207, 5.717], [0.746, 8.451, 3.905], [8.669, 0.665, 2.624], [8.547, 8.4, 7.079], [5.224, 7.867, 2.608], [9.607, 8.029, 9.816], [0.233, 6.692, 6.249], [5.747, 10.187, 0.692], [7.59, 3.832, 7.477], [6.137, 0.131, 3.453], [2.908, 7.506, 3.541], [10.194, 6.502, 1.548], [7.437, 2.428, 0.672], [0.812, 0.85, 3.293], [7.606, 7.252, 1.215], [2.412, 2.701, 2.054], [0.2, 9.211, 1.692], [5.546, 5.3, 1.783], [6.33, 4.728, 9.901], [4.718, 7.416, 10.271], [9.415, 3.016, 9.095], [9.516, 5.922, 8.695], [2.416, 3.008, 9.159], [3.035, 0.755, 0.079], [0.733, 4.189, 0.448], [7.037, 6.837, 8.973], [0.966, 4.286, 7.438], [9.449, 4.286, 5.796], [3.635, 4.422, 3.779], [3.821, 1.467, 4.239], [1.772, 7.319, 8.333], [5.585, 1.404, 8.868], [8.607, 4.85, 0.805], [8.047, 0.02, 10.346], [0.234, 1.244, 0.566], [5.648, 3.51, 5.35], [3.294, 9.082, 5.573], [5.931, 2.413, 2.534], [0.078, 9.878, 8.646], [5.369, 6.063, 4.482], [2.758, 3.619, 5.971], [3.3, 1.406, 7.586], [6.259, 8.488, 5.424], [8.113, 0.823, 7.224], [2.657, 5.692, 1.779], [0.59, 1.758, 6.901], [0.601, 5.664, 3.739], [7.645, 2.21, 4.759], [6.092, 9.289, 8.103]], "Sc": [[6.509, 2.159, 7.203], [4.162, 10.048, 7.162], [4.288, 9.369, 3.804], [4.277, 5.046, 5.994], [9.655, 2.139, 4.125], [3.844, 9.244, 0.426], [7.118, 7.344, 3.405], [7.515, 10.156, 5.148], [7.541, 4.453, 5.17]], "Ta": [[7.013, 0.85, 1.804], [4.218, 6.163, 2.992], [6.793, 7.777, 7.122], [2.587, 4.288, 0.303], [1.347, 7.477, 2.2], [1.814, 0.96, 1.663], [1.021, 4.972, 5.514], [0.061, 7.768, 7.953]], "Ti": [[5.97, 3.614, 0.998], [6.288, 5.081, 8.085], [9.803, 9.857, 0.017], [9.515, 4.28, 7.834], [6.21, 6.556, 0.305], [9.479, 3.234, 0.566], [9.917, 0.354, 6.955], [5.649, 1.963, 4.41], [2.719, 2.903, 4.032], [1.742, 7.978, 5.411]]}}, "run_times": ["melt and quench on the learned potential PET-MAD-S 1.6 (with VASP's single points, to correct its pressure), 6 runs (98 to 101 atoms): 4,582 to 9,138 s each on 4 vCPUs (AMD EPYC).", "r²SCAN+rVV10 relaxation in VASP, 6 runs (98 to 101 atoms): 620 to 3,118 s each on 16 vCPUs (AMD EPYC, Intel Xeon).", "r²SCAN response to a field in VASP, 4 runs (98 to 101 atoms): 882 to 2,465 s each on 16 vCPUs (AMD EPYC, Intel Xeon).", "r²SCAN+rVV10 force constants in VASP, 4 runs (98 to 101 atoms): 663 to 1,419 s each on 16 vCPUs (AMD EPYC, Intel Xeon).", "r²SCAN+rVV10 elastic constants in VASP, 6 runs (98 to 101 atoms): 934 to 3,015 s each on 16 vCPUs (AMD EPYC).", "HSE06 levels in VASP, 4 runs (98 to 101 atoms): 224 to 317 s each on 16 vCPUs (AMD EPYC).", "r²SCAN optical spectrum in VASP, 4 runs (98 to 101 atoms): 511 to 964 s each on 16 vCPUs (AMD EPYC, Intel Xeon)."]}